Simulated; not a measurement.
{"formula": "BaIn2", "space_group": "Imma", "property": "optical response and colour of a metal", "method": {"name": "r²SCAN", "program": "dft", "known_error": "In our tests on 21 metals, its reflectance near 633 nm missed the measured one by 4 percentage points in the median, but by 19 to 28 in copper, TiN and AuAl₂, and in an earlier test by 38 in VN."}, "notes": ["The spectrum is that of independent particles, without local fields or spin–orbit coupling. The free electrons' damping isn't calculated, but taken as 0.1 eV. The transitions between bands are smeared by 0.1 eV, and their lifetimes, which would smooth peaks and dips, are left out.", "A reflectance is a flat surface's at normal incidence, and the colour is that of its mirror reflection in daylight. They and ε are means over polarisations. The film is free-standing and has that mean ε, and the sunlight is AM1.5G. The sphere is far smaller than the wavelength, and a value for a range is a mean over photon energy.", "The lowest plasmon is taken as the first energy at which ε₁ rises through zero with an ε₂ under 2, or under 5 if that zero is sharp. The strongest peak of energy loss can lie far higher. Over 8 eV ε₁ often grazes zero, so the plasmon can be many eV wide, and another zero could have counted. Its energy hasn't been tested against measurement."], "caution": "The crystal's structure or ground state is in some doubt; see the notes after the results.", "structure": {"cell": {"a": 5.282, "b": 8.609, "c": 8.602}, "sites": [["Ba", "4e", 0, 0.25, 0.0479], ["In", "8h", 0, 0.0686, 0.661]], "relaxed_in": "r²SCAN", "starting_structure": "a calculated one from the Materials Project"}, "values": {"unscreened_plasma_energy_of_free_electrons_eV": 2.19, "least_unscreened_plasma_energy_over_polarisations_eV": 1.79, "polarisation_of_plasmon_and_onset": "along a", "lowest_plasmon_eV": 10.32, "interband_onset_eV": null, "reflectance_percent": {"450 nm": 62, "550 nm": 60, "633 nm": 59, "650 nm": 59}, "permittivity_at_633_nm": {"ε1": 2.9, "ε2": 31}, "interband_ε2": {"0.5 eV": 28, "0.75 eV": 23, "1 eV": 21, "1.25 eV": 28, "1.5 eV": 27, "2 eV": 30, "3 eV": 14, "5 eV": 3.8}, "colour_CIELAB": {"L*": 82, "a*": 0, "b*": -2, "C*": 2}, "sunlight_absorbed_by_an_opaque_piece_percent": 42, "daylight_through_a_10_nm_film_percent": 16, "width_of_hyperbolic_range_eV": 0.0, "absorption_of_a_small_sphere_in_water_um2_per_um3": {"400 to 700 nm": 12, "700 to 1350 nm": 3.5}, "mean_interband_ε2_from_800_to_2500_nm": 25}, "ground_state": {"method": "r²SCAN", "program": "dft", "energy_above_hull_meV_per_atom": 0, "magnetic_order": "none"}, "notes_on_the_results": {"notes": ["The free electrons' plasma energy is 2.19 eV (2.7 along a, 1.8 along b and 2.0 along c). The plasmon is given for light polarised along a, where the crystal conducts best. That polarisation's ε₁ first rises through zero at 0.39 eV, but with an ε₂ of 60 that is too damped to count as a plasmon. The lowest zero that is sharp, or has little loss, is the plasmon at 10.32 eV.", "Up to 8 eV, the mean ε₂ of the transitions between bands has a local peak of 32 at 1.8 eV. For light polarised along a, the ε₂ of the transitions between bands is already over 1 at 0.3 eV, the lowest energy that is looked at, so no onset is given. A clear window, in which it stays under 1 just above the plasmon, is looked for only where the plasmon lies under 5 eV.", "The absorption of a small sphere of it in water has no strong, clear peak between 0.5 and 5 eV, but rises to 141 μm² per μm³ by 5 eV. The sphere's plasmon needs ε₁ near −3.5 and a small ε₂.", "From 0.61 eV to 0.85 eV, ε₁ is negative for one polarisation and positive for another, and that is the widest of several such stretches. But to count as hyperbolic it has to be larger in size than ε₂ in both, and no such range is 0.05 eV wide. Within that stretch it comes nearest at 0.72 eV, where ε is −4.5 + 39i along a, 23 + 11i along b and 22 + 26i along c.", "The remaining notes are on the crystal's structure and ground state.", "Learned potentials relaxed some other structures of this formula and put them higher, and DFT didn't calculate them, so one may still be lower."]}, "run_times": {"this_property": ["r²SCAN single point with independent-particle optics (6 atoms, 320 k-points, 63 empty bands): 18 min on 4 vCPUs (AMD EPYC)."]}}